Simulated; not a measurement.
{"formula": "K2CdPdO4", "space_group": "P2/m", "property": "relaxed structure and formation energy", "method": {"name": "r²SCAN", "program": "dft", "known_error": "On oxides and halides in our tests, it missed measured formation enthalpies by 0.07 eV per atom and volumes by 1% on average. Its competing phases and elements may have used any of our builds. Put on one zero, their energies agreed within 0.13 meV per atom in nine of ten, but about one magnetic run in fifty ended in another state."}, "notes": ["A learned potential took the relaxation's first steps, and DFT finished it. No distortion of lower symmetry was looked for, except any that an order of spins or orbitals brings, so the crystal may be unstable against one.", "The hull is built from a list of measured and predicted phases of these elements, in the same method. Most of those were relaxed by a learned potential and then loosely by DFT, which in a few left the potential's cell as it was.", "In our tests the cohesive energies of 22 transition metals missed by 0.4 eV per atom on average, and a compound carries its elements' errors in proportion.", "A label such as K1 counts that element's sites, in the structure's order.", "The formation energy is relative to bcc K, hcp Cd, fcc Pd (ferromagnetic in r²SCAN, unlike the real metal; the moments lower that metal by about 10 meV per Pd atom) and O₂ molecules.", "Our list of phases has no other structure of this formula, so none was compared.", "The gap of an oxide of Zn, Cd, In or tetravalent Sn in r²SCAN is often half the real one."], "caution": "Some of these results are doubtful; see the notes after them.", "values": {"formation_energy_eV_per_atom": -1.141, "energy_above_hull_meV_per_atom": 25, "cohesive_energy_eV_per_atom": 3.42, "band_gap_eV": 0.4, "gap_is_direct": false, "least_direct_gap_eV": 0.86, "density_g_per_cm3": 5.36, "volume_Å3_per_atom": 13.97, "magnetic_order": "none", "dimensions_of_bonding": 3, "is_polar": false, "nearest_neighbours_Å": {"Pd–O": 2.06, "Cd–O": 2.27, "K–O": 2.59}, "neighbours": {"K1": "6 O (4 at 2.75 and 2 at 2.87 Å) [KO₆ octahedron, angles 72 to 108°]", "K2": "6 O at 2.59 Å", "Cd": "6 O (4 at 2.27 and 2 at 2.40 Å) [CdO₆ octahedron, angles 75 to 105°]", "Pd": "6 O (2 at 2.06 and 4 at 2.08 Å) [PdO₆ octahedron, angles 78 to 102°]", "O1": "1 Pd at 2.06 Å, 2 Cd at 2.27 Å and 3 K (2 at 2.59 and 1 at 2.87 Å)", "O2": "2 Pd at 2.08 Å (102° apart), 1 Cd at 2.40 Å and 3 K (1 at 2.59 and 2 at 2.75 Å)"}, "shortest_distances_of_other_pairs_Å": {"K–K": 3.23, "Cd–Cd": 3.23, "Pd–Pd": 3.23, "Cd–Pd": 3.34, "K–Cd": 3.51, "K–Pd": 3.51}, "lowest_mixture_of_other_formulas": [{"formula": "K2PdO3", "space_group": "P6_3/mcm", "share_of_atoms": 0.75, "formation_energy_eV_per_atom": -1.136, "structure_is_from": "Alexandria"}, {"formula": "CdO", "space_group": "Fm-3m", "share_of_atoms": 0.25, "formation_energy_eV_per_atom": -1.257, "structure_is_from": "the Materials Project"}], "energy_above_that_mixture_meV_per_atom": 25}, "structure": {"cell": {"a": 5.854, "b": 3.231, "c": 6.232, "beta": 108.53}, "sites": [["K", "1a", 0, 0, 0], ["K", "1e", 0.5, 0.5, 0], ["Cd", "1f", 0, 0.5, 0.5], ["Pd", "1g", 0.5, 0, 0.5], ["O", "2m", 0.2619, 0, 0.6818], ["O", "2n", 0.3081, 0.5, 0.322]], "relaxed_in": "r²SCAN", "before_relaxation": {"source": "a calculated one from the Alexandria database", "space_group": "P2/m", "cell": {"a": 5.966, "b": 3.302, "c": 6.303, "beta": 109.03}, "sites": [["K", "1a", 0, 0, 0], ["K", "1e", 0.5, 0.5, 0], ["Cd", "1f", 0, 0.5, 0.5], ["Pd", "1g", 0.5, 0, 0.5], ["O", "2m", 0.2618, 0, 0.681], ["O", "2n", 0.308, 0.5, 0.3213]]}}, "notes_on_the_results": {"notes": ["With a gap as narrow as this crystal's, r²SCAN can put the wrong valley lowest, as it does in Ge.", "Through its 6 O, Cd shares edges with 2 Cd and 4 Pd. Through its 6 O, Pd shares edges with 4 Cd and 2 Pd. That count leaves out K.", "No moments survive from a start with parallel spins.", "The band gap is indirect, from the zone-boundary point k = (0, 0, 0.5) to the zone-boundary point k = (0, 0.5, 0). The least direct gap lies at the zone-boundary point k = (0.5, 0.5, 0). Here k is in the reciprocal axes of the conventional cell."]}, "run_times": {"relaxation_and_ground_state": ["The learned potential PET-MAD, first guess at the structure, which DFT may not use (8 atoms): 20 s on 4 vCPUs (AMD EPYC).", "r²SCAN single point, 3 runs (8 atoms): from 16 s (80 k-points, spin-polarised) to 25 s (336 k-points) on 4 vCPUs (Intel Xeon), summing to 62 s.", "r²SCAN relaxation (8 atoms, 168 k-points, 5 steps): 6 s on 16 vCPUs (AMD EPYC).", "r²SCAN single point with band energies (8 atoms, 200 k-points, bands at 304 k-points): 10 s on 16 vCPUs (Intel Xeon).", "r²SCAN single point with band energies, 2 runs (8 atoms, 200 k-points): 12 s (bands at 25 k-points) and 15 s (bands at 10 k-points) on 4 vCPUs (Intel Xeon).", "Together these used 12 vCPU-minutes."]}}